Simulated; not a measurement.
{"formula": "Ba2MgPuO6", "space_group": "Fm-3m", "property": "band gap", "method": {"name": "HSE06, without phonons or spin–orbit coupling", "program": "dft", "known_error": "We have no test on such magnets, and in our tests on four magnetic dioxides of actinides HSE06 missed the measured gap by 0.3 eV on average."}, "notes": ["Whether the gap is direct is judged in the zone of the magnetic cell, which is twice as large as the crystal's primitive cell and folds its bands.", "Spin–orbit coupling, which is left out, splits a partly filled f shell, and may change this gap markedly.", "The remaining notes are on the crystal's structure and ground state.", "A partly filled 5f shell has several states in r²SCAN, and a calculation can end in one that is up to 0.1 eV per atom above the lowest, with another gap and another ranking of the magnetic orders.", "r²SCAN puts the filled 5f levels of plutonium too high and the empty ones too low, so the real gap may be much wider than r²SCAN's, as it was by 1.5 to 2 eV in our tests of three dioxides.", "r²SCAN can choose the wrong magnetic order, or give one to a crystal that really has none."], "caution": "Some of these results are doubtful; see the notes after them.", "values": {"band_gap_eV": 2.72, "gap_type": "direct", "least_direct_gap_eV": 2.72, "band_gap_with_spin_orbit_eV": null}, "structure": {"cell": {"a": 8.344}, "sites": [["Ba", "8c", 0.25, 0.25, 0.25], ["Mg", "4a", 0, 0, 0], ["Pu", "4b", 0.5, 0.5, 0.5], ["O", "24e", 0.2528, 0, 0]], "relaxed_in": "r²SCAN", "starting_structure": "a calculated one from the Alexandria database"}, "ground_state": {"method": "r²SCAN", "program": "dft", "energy_above_hull_meV_per_atom": 0, "band_gap_eV": 0.75, "band_gap_with_spin_orbit_eV": 1.11, "magnetic_order": "antiferromagnetic", "kind_of_order_is_decided_in_this_method": false}, "notes_on_the_results": {"notes": ["HSE06's state is the lower of two that were found with the d or f orbitals filled differently, by 43 meV per atom.", "HSE06 with spin–orbit coupling isn't set up here for magnets. The change that the coupling makes in r²SCAN would leave a gap of 3.08 eV, but what it does to this partly filled shell there needn't hold in HSE06.", "The remaining notes are on the crystal's structure and ground state.", "The ground state's moments on plutonium are the spins alone, without the orbital moments that spin–orbit coupling brings. The real moments on plutonium, and their order, may be quite different, or they may vanish.", "The magnetic order is undecided, since the lowest states are too close to rank with confidence.", "In its magnetic order, a distortion strains the crystal by up to 0.4%, which is averaged out in the structure that is given.", "Spin–orbit coupling takes the ground state's largest spin moment from 2.03 to 0.21 μB.", "A run with spin–orbit coupling can settle in several states, so it was started both afresh and from the saved density of a run without the coupling. A further start, from very small moments on Pu, ended 13 meV per Pu atom below the lower of those, which had a gap of 0.63 eV. So that further start gives the values with the coupling. In the state that is given, Pu's spin density nearly cancels within the atom, so its moment may exist only without the coupling. These starts can't rule out a still lower state. Each run that read the density was on the DFT code, and its time includes a repeat of the run that saved it."]}, "run_times": {"this_property": ["HSE06 single point with band energies, 2 runs (20 atoms, 36 k-points, bands at 2 k-points, spin-polarised): 2.7 to 9.1 min each on 16 vCPUs.", "PBEsol+U single point, 2 runs (20 atoms, 16 k-points, spin-polarised): 9 to 15 s each on 4 vCPUs (AMD EPYC).", "PBEsol+U search for the lowest filling of the orbitals (20 atoms, 16 k-points, spin-polarised, light settings): 2.4 min on 4 vCPUs (AMD EPYC).", "Together these used 3.3 vCPU-hours."]}}